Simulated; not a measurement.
{"material": "amorphous Hf₈₀Mg₁₂Sr₈ oxynitride with 6% N", "nominal_atomic_percent": {"Hf": 29.12, "Mg": 4.37, "N": 3.82, "O": 59.79, "Sr": 2.91}, "how_its_cells_were_made": "The learned potential PET-MAD-S 1.6 cooled 6 melts of about 102 atoms (starting temperature 4300 to 4500 K) at 95 to 99 K/ps, with its pressure corrected to DFT's, to 45% of their starting temperature, and then to 300 K in a few ps. VASP, in r²SCAN+rVV10 without spin, then relaxed each glass's atoms and volume at 0 K. Springs kept the hot anions from pairing. So fast a quench leaves more disorder than a real glass has, and the composition may really crystallise or unmix.", "cell": "Number 1 of 6. One cell's values scatter about the glass's.", "atoms_in_the_cell": {"Hf": 29, "Mg": 4, "N": 4, "O": 59, "Sr": 3}, "structure": {"method": "A learned potential's quench, last relaxed in r²SCAN+rVV10 by our DFT code.", "cubic_cell_side_angstrom": 10.677, "positions_angstrom": {"Hf": [[5.16, 7.59, 1.58], [2.77, 5.12, 5.62], [9.83, 5.33, 2.06], [0.17, 7.54, 4.28], [0.18, 6.82, 9.99], [5.48, 5.29, 3.69], [4.04, 1.1, 8.97], [4.94, 2.23, 4.49], [8.52, 5.48, 5.22], [9.82, 3.39, 10.01], [6.81, 9.17, 4.24], [5.01, 3.87, 0.56], [7.63, 6.19, 9.59], [2.21, 0.47, 4.04], [1.31, 9.49, 7.32], [5.94, 9.22, 9.15], [9.75, 10.51, 4.62], [7.94, 2.48, 2.49], [4.36, 0.09, 1.53], [10.65, 3.08, 4.43], [2.31, 5.59, 1.91], [3.39, 8.12, 4.58], [5.85, 6.93, 6.65], [2.16, 3.57, 9.64], [3.15, 6.61, 8.95], [1.88, 8.75, 1.56], [7.09, 1.2, 10.38], [8.96, 8.39, 7.12], [5.09, 3.87, 7.9]], "Mg": [[1.74, 2.06, 6.95], [2.08, 2.11, 1.54], [4.53, 10.47, 6.03], [10.6, 4.71, 7.37]], "N": [[4.68, 5.51, 1.81], [5.3, 0.06, 10.39], [3.29, 2.84, 8.06], [1.83, 6.82, 5.11]], "O": [[6.17, 2.23, 1.29], [6.58, 5.29, 5.48], [1.61, 7.94, 8.5], [2.8, 3.92, 1.04], [1.28, 3.79, 5.87], [6.69, 4.79, 10.65], [9.32, 3.79, 6.07], [5.82, 2.5, 9.19], [8.93, 3.63, 1.18], [8.98, 1.64, 4.1], [8.69, 9.31, 3.43], [5.68, 2.82, 6.31], [6.47, 5.48, 8.05], [0.85, 4.56, 3.17], [6.27, 7.22, 3.26], [9.34, 5.06, 9.02], [10.17, 9.92, 7.94], [6.4, 7.66, 10.63], [0.47, 5.05, 0.45], [8.41, 0.9, 1.26], [0.98, 1.83, 3.18], [4.42, 6.44, 5.01], [0.49, 3.05, 8.41], [0.32, 8.69, 0.28], [4.57, 7.84, 8.26], [0.86, 9.43, 3.48], [6.34, 3.43, 3.5], [9.03, 6.55, 0.61], [5.21, 8.7, 5.54], [3.81, 8.88, 0.75], [2.64, 9.62, 5.76], [0.69, 7.01, 2.31], [0.58, 1.02, 5.56], [2.19, 0.3, 8.33], [7.6, 7.6, 5.58], [1.48, 5.43, 8.67], [3.56, 9.76, 3.35], [5.27, 10.62, 7.77], [8.61, 2.03, 9.26], [2.33, 6.83, 0.19], [3.34, 1.39, 5.49], [8.97, 4.1, 3.58], [9.33, 7.56, 8.94], [10.56, 8.91, 5.76], [3.92, 5.55, 7.22], [3.19, 7.37, 2.68], [5.98, 9.51, 2.28], [5.95, 0.47, 4.59], [7.73, 10.09, 9.61], [4.04, 4.82, 9.66], [8.24, 10.15, 5.89], [3.72, 1.6, 2.88], [7.11, 7.96, 7.97], [9.22, 6.54, 3.64], [2.16, 0.06, 1.37], [9.84, 6.5, 6.37], [0.77, 2.4, 0.1], [3.84, 4.09, 4.27], [3.55, 2.0, 0.02]], "Sr": [[10.62, 0.24, 10.05], [7.86, 1.77, 6.82], [8.43, 8.92, 1.08]]}}, "density": {"method": "The volume that VASP's r²SCAN+rVV10 gave after the learned potential's quench.", "known_error": "It was 4% from the measured density (root mean square) in 45 oxide glasses and dense films.", "g_per_cm3": 8.92}, "thermal_conductivity": {"method": "Calculated by the harmonic theory of Allen and Feldman, in r²SCAN+rVV10 without spin, by our plane-wave PAW DFT code. That relaxed the cell's atoms again at its volume, to 0.003 eV/Å, and found its force constants by perturbation theory, at 500 eV and Γ. They were interpolated to 4×4×4 wavevectors, with the long-ranged forces of the Born charges. A mode's diffusivity sums its couplings to the others by the heat flux, and we gave that sum's delta function a Gaussian's standard deviation of 1.1 meV, which is four spacings of the lower half of the modes. The modes have Bose–Einstein statistics, and the structure is frozen at every temperature. Anharmonicity, the long free paths of sound waves, any electrons' heat and a film's interfaces are left out.", "known_error": "It usually reads low, and it failed its check on films. For about 55 bulk oxide glasses at room temperature, it gave a median 0.8 of the measured value, and 0.65 to 1.1 for eight in ten. About a quarter of those were measured as diffusivities, which we multiplied by our own heat capacities. For 19 oxide and nitride films the median was 0.8 too, but that range was 0.5 to 1.6, and it predicted the changes between one laboratory's films no better than assuming none. In–Zn and In–Ga–Zn oxides read 0.45 to 0.75, and no oxide of Hf or Zr could be checked. Other temperatures are nearly unchecked, and the cold values can be much lower still, as Si₃N₄'s was at 100 K.", "at_300_k_w_per_m_k": 0.817, "along_x_y_and_z_at_300_k_w_per_m_k": [0.79, 0.903, 0.757], "by_temperature_w_per_m_k": {"100 K": 0.402, "150 K": 0.555, "200 K": 0.671, "250 K": 0.756, "300 K": 0.817, "400 K": 0.892, "500 K": 0.934, "600 K": 0.959}}, "dielectric_response": {"method": "Perturbation theory in r²SCAN+rVV10 by our DFT code, on a shifted 2×2×2 mesh, with the ions' part from the harmonic modes at Γ. One soft mode can dominate that part in a cell.", "known_error": "These weren't themselves checked against measurements. In 356 oxide cells both constants were a median 2% above those of a method in VASP, whose static constant erred by about 25% against measured oxides. That one was 1.6 to 1.8 times too high for five of nine films with much La or Zr, and only 0.4 to 0.6 of the four highest measured constants, those of Nb₂O₅, SrTa₂O₆, LaLuO₃ and a bismuth borate.", "electronic_dielectric_constant": 4.4, "static_dielectric_constant": 26.4, "mean_born_charges_e": {"Hf": 4.83, "Mg": 2.2, "N": -3.05, "O": -2.46, "Sr": 2.69}}, "run_times": ["r²SCAN+rVV10 relaxation, perturbation theory with a field and Allen–Feldman sums in our DFT code (99 atoms): 933 s on 16 vCPUs (AMD EPYC)."]}